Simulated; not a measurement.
{"material": "amorphous Hf₀.₉P₀.₁O₂.₀₅ on monolayer MoS₂", "family": "amorphous insulators on monolayer channels", "design": {"channel": "MoS2", "host": "Hf", "guest": "P", "share": 0.1, "nitrogen": 0}, "what": "one periodic stack of amorphous Hf₀.₉P₀.₁O₂.₀₅ and monolayer MoS₂, with two interfaces", "formula": "Hf33Mo12H8O80P4S24", "method": "A stack is periodic, with one perfect trigonal prismatic sheet of 12 formula units between the two faces of a film of the insulator. The film was melted and quenched alone by the learned potential PET-MAD, with every mass set to 25 u, and four hydrogens on each face, which extra anions balance (two H₂O in an oxide). Restraints kept it within 21 Å, the anions apart, and each hydrogen on an anion near its face. That potential, with D3's dispersion, laid the sheet on the film and set the stack's height. Then r²SCAN+rVV10 relaxed its atoms for up to about eight steps at Γ, and r²SCAN at one other k-point lined up the sheet and the film's middle by the potentials at their atoms. The insulator's edges are medians over 6 cells of the glass alone, which PET-MAD quenched and r²SCAN relaxed. They are from PBE0 with 1/ε∞ of exact exchange, in one snapshot of PET-MAD's zero-point and 300 K vibrations. The sheet is cut from the 2H crystal, as r²SCAN+rVV10 relaxes that. Its edges are the free sheet's in HSE06, each moved as spin–orbit coupling moves r²SCAN's. The code is our DFT code, but for the crystal, the spin–orbit shifts and the glass's ε∞, which are VASP's.", "check_against_measurements": {"summary": "This method failed its check, against 20 barriers for holes by photoemission on MoS₂ and WS₂ of one or more layers. A change of insulator was 1.31 eV off (root mean square), where 0.5 was allowed and predicting no change gives 1.28. The values were 1.0 eV off, and the worst, one each of TiO₂ and ZnO, 2.5 eV. Three changes of channel on silica were 0.95 eV off, against 0.57. Six conduction edges by internal photoemission were from 0.4 eV too low to 1.4 eV too high. These figures are from before hydrogen was tethered to the anions in the melt. The channel's gap, which the barrier for electrons subtracts, is unchecked, as are the density, the permittivity and the bonds.", "properties": {}}, "caveats": ["The barriers rest on the dipoles of the film's faces, which the potential and the assumed amount of hydrogen set, and the standard errors leave that out. The potential feels no long-range field, and nothing keeps a film unpolarised. So a stack's barriers are for the film's middle, between faces whose own can differ by 2 eV. An insulator that is grown on a sheet may meet it quite differently, and its screening of the sheet's gap isn't included.", "A stack has a gap if r²SCAN gives it over 0.3 eV at its one k-point. The others are averaged in, and the mean is unsound if they are the majority.", "By our own rule, a cell is partly crystallised if its cations' strongest Bragg peak is over half a perfect crystal's. Glassy ones have 0.15 to 0.4 of it, and some lie between.", "The hybrid's gaps of these glasses can miss those of real films by about 2 eV either way. Silica's is 9.9 eV against a measured 8.9 (Afanas'ev and Stesmans, 2000).", "The quick quench leaves defects in some films, such as molecules of water, or silicon with under four anions."], "against_photoemission": "This very pair wasn't compared. In the check's HfO₂ on multilayer MoS₂, the barrier for holes is 0.19 eV above the median of 2 series of measurements (whose values span 0.2 eV). This design may miss by another amount.", "this_stack": {"electron_barrier_ev": 2.227, "hole_barrier_ev": 2.085, "r2scan_gap_at_one_k_point_ev": 2.106}, "mean_of_all_stacks": {"electron_barrier_ev": 2.424, "hole_barrier_ev": 1.885, "percent_with_a_gap": 100.0}, "partly_crystallised": false, "strongest_bragg_peak_of_the_cations": 0.286, "closest_pair_across_without_hydrogen": {"atoms": "S–O", "angstrom": 2.9}, "hydrogens_on_no_anion": 0, "oxygens_with_two_or_more_hydrogens": 1, "quench_ps": 14.1, "structure_from_learned_potential": {"lattice_angstrom": [[11.0, 0.0, 0.0], [-5.5, 9.526, 0.0], [0.0, 0.0, 23.276]], "sites_fractional": [["Mo", 0.1755, 0.6333, 0.0625], ["S", 0.8421, 0.2994, 0.9961], ["S", 0.8432, 0.3002, 0.1292], ["Mo", 0.3431, 0.9651, 0.0625], ["S", 0.0089, 0.6325, 0.9956], ["S", 0.0097, 0.6323, 0.1297], ["Mo", 0.1745, 0.1298, 0.0625], ["S", 0.8415, 0.7982, 0.9968], ["S", 0.8432, 0.7984, 0.1306], ["Mo", 0.3426, 0.466, 0.0636], ["S", 0.0074, 0.1306, 0.9963], ["S", 0.0095, 0.1343, 0.1293], ["Mo", 0.5086, 0.7979, 0.0643], ["S", 0.1771, 0.4669, 0.9962], ["S", 0.1755, 0.4675, 0.1292], ["Mo", 0.5109, 0.2978, 0.0629], ["S", 0.1754, 0.9641, 0.9956], ["S", 0.177, 0.9645, 0.1289], ["Mo", 0.6759, 0.6321, 0.0638], ["S", 0.3428, 0.2985, 0.9965], ["S", 0.3421, 0.2953, 0.1286], ["Mo", 0.842, 0.9643, 0.0641], ["S", 0.5098, 0.6326, 0.9973], ["S", 0.5086, 0.6313, 0.1309], ["Mo", 0.6757, 0.1316, 0.0632], ["S", 0.3443, 0.7993, 0.9962], ["S", 0.3412, 0.7992, 0.1299], ["Mo", 0.8435, 0.4667, 0.0627], ["S", 0.51, 0.1316, 0.9959], ["S", 0.509, 0.1313, 0.1299], ["Mo", 0.009, 0.7977, 0.0628], ["S", 0.6764, 0.4668, 0.9963], ["S", 0.6771, 0.4652, 0.13], ["Mo", 0.0092, 0.3001, 0.0625], ["S", 0.6752, 0.9624, 0.9984], ["S", 0.6759, 0.9661, 0.1311], ["Hf", 0.6508, 0.5221, 0.5015], ["Hf", 0.0606, 0.6163, 0.4643], ["Hf", 0.2979, 0.226, 0.2592], ["O", 0.1711, 0.1001, 0.421], ["O", 0.4839, 0.0014, 0.7543], ["O", 0.6962, 0.5972, 0.3237], ["O", 0.7034, 0.4984, 0.5856], ["O", 0.5675, 0.2443, 0.8579], ["O", 0.1244, 0.2008, 0.7488], ["P", 0.493, 0.0296, 0.6885], ["O", 0.6938, 0.0765, 0.8881], ["O", 0.784, 0.9144, 0.5564], ["O", 0.1866, 0.7314, 0.6092], ["O", 0.6446, 0.3616, 0.7255], ["O", 0.4655, 0.8713, 0.4647], ["Hf", 0.3714, 0.8025, 0.5596], ["Hf", 0.6717, 0.9734, 0.4917], ["O", 0.6997, 0.845, 0.6631], ["O", 0.9087, 0.2893, 0.63], ["O", 0.3483, 0.1034, 0.5203], ["O", 0.4134, 0.694, 0.619], ["O", 0.6787, 0.8081, 0.4567], ["O", 0.6261, 0.8309, 0.7742], ["O", 0.6416, 0.3252, 0.3662], ["O", 0.1979, 0.4699, 0.6347], ["Hf", 0.3683, 0.5029, 0.585], ["Hf", 0.5568, 0.3606, 0.6435], ["Hf", 0.9557, 0.6881, 0.7622], ["O", 0.1466, 0.3137, 0.4161], ["O", 0.8783, 0.2673, 0.3481], ["O", 0.2113, 0.3285, 0.2347], ["O", 0.4156, 0.6204, 0.374], ["O", 0.7848, 0.2133, 0.7772], ["Hf", 0.4089, 0.8011, 0.3825], ["Hf", 0.8279, 0.3773, 0.561], ["O", 0.4004, 0.8919, 0.6585], ["O", 0.2332, 0.3533, 0.5183], ["O", 0.9919, 0.3508, 0.2496], ["Hf", 0.8309, 0.9016, 0.7355], ["O", 0.573, 0.9616, 0.5667], ["Hf", 0.6346, 0.4071, 0.8071], ["Hf", 0.7741, 0.0484, 0.616], ["O", 0.4279, 0.3403, 0.5758], ["P", 0.1582, 0.2003, 0.3796], ["P", 0.2586, 0.9131, 0.3202], ["O", 0.4981, 0.3454, 0.2484], ["O", 0.3229, 0.6124, 0.5198], ["O", 0.0832, 0.7835, 0.8323], ["O", 0.8491, 0.8546, 0.3712], ["O", 0.7081, 0.3631, 0.49], ["O", 0.0732, 0.9573, 0.5214], ["O", 0.9078, 0.0591, 0.4537], ["Hf", 0.7805, 0.3183, 0.4148], ["O", 0.8319, 0.5336, 0.8164], ["O", 0.8541, 0.0283, 0.8044], ["O", 0.2239, 0.6331, 0.4198], ["O", 0.4388, 0.8927, 0.8514], ["O", 0.4948, 0.5039, 0.444], ["O", 0.0262, 0.3695, 0.7305], ["Hf", 0.8252, 0.34, 0.7035], ["Hf", 0.2721, 0.8854, 0.8045], ["Hf", 0.2303, 0.9731, 0.4632], ["O", 0.3147, 0.0465, 0.2855], ["O", 0.9232, 0.5316, 0.397], ["Hf", 0.0475, 0.7904, 0.584], ["O", 0.3565, 0.617, 0.7369], ["Hf", 0.5398, 0.6297, 0.7426], ["O", 0.8124, 0.0904, 0.2772], ["Hf", 0.0827, 0.2761, 0.6673], ["O", 0.9349, 0.5438, 0.7025], ["Hf", 0.0148, 0.2342, 0.5025], ["O", 0.2899, 0.064, 0.7816], ["O", 0.7659, 0.6957, 0.7483], ["O", 0.0968, 0.8346, 0.3178], ["O", 0.5442, 0.5438, 0.6611], ["Hf", 0.3108, 0.5044, 0.4476], ["O", 0.7106, 0.1054, 0.4216], ["O", 0.5106, 0.4881, 0.7992], ["O", 0.9726, 0.578, 0.5455], ["O", 0.0843, 0.0349, 0.2425], ["O", 0.6985, 0.301, 0.6274], ["O", 0.5627, 0.6165, 0.5479], ["Hf", 0.623, 0.6809, 0.3841], ["O", 0.9091, 0.0779, 0.682], ["Hf", 0.7219, 0.7181, 0.6067], ["O", 0.1705, 0.9859, 0.6278], ["O", 0.32, 0.8189, 0.3049], ["O", 0.2559, 0.2463, 0.6552], ["O", 0.7382, 0.2742, 0.2626], ["O", 0.3129, 0.9459, 0.3849], ["O", 0.7635, 0.6359, 0.4308], ["Hf", 0.2544, 0.6623, 0.6796], ["Hf", 0.1963, 0.076, 0.7139], ["Hf", 0.9867, 0.2348, 0.7959], ["O", 0.043, 0.1687, 0.5803], ["O", 0.2913, 0.2723, 0.343], ["Hf", 0.23, 0.1504, 0.5737], ["O", 0.8357, 0.7148, 0.531], ["O", 0.0285, 0.1252, 0.3428], ["O", 0.1864, 0.7593, 0.737], ["O", 0.4423, 0.1345, 0.6731], ["Hf", 0.8873, 0.8562, 0.4682], ["O", 0.8863, 0.5687, 0.282], ["O", 0.6501, 0.0825, 0.6763], ["O", 0.0294, 0.7891, 0.4328], ["Hf", 0.6718, 0.4083, 0.2901], ["Hf", 0.8126, 0.0349, 0.3631], ["Hf", 0.6476, 0.0116, 0.808], ["O", 0.0181, 0.9059, 0.7379], ["O", 0.042, 0.3109, 0.8716], ["O", 0.8109, 0.172, 0.5357], ["P", 0.8607, 0.2506, 0.2799], ["O", 0.904, 0.7544, 0.6397], ["O", 0.612, 0.8659, 0.3547], ["Hf", 0.9048, 0.6908, 0.3572], ["O", 0.2086, 0.803, 0.5067], ["O", 0.9772, 0.3926, 0.479], ["H", 0.0646, 0.9515, 0.2643], ["H", 0.007, 0.0523, 0.2481], ["H", 0.1299, 0.343, 0.2404], ["H", 0.9562, 0.5449, 0.27], ["H", 0.6163, 0.2105, 0.8818], ["H", 0.4411, 0.8758, 0.8919], ["H", 0.7901, 0.1286, 0.9004], ["H", 0.0894, 0.3822, 0.9]]}, "structure_after_r2scan": {"lattice_angstrom": [[11.0, 0.0, 0.0], [-5.5, 9.526, 0.0], [0.0, 0.0, 23.276]], "sites_fractional": [["Mo", 0.1602, 0.5965, 0.0629], ["S", 0.8272, 0.263, 0.9965], ["S", 0.8274, 0.262, 0.1299], ["Mo", 0.3275, 0.9296, 0.063], ["S", 0.9932, 0.5955, 0.9956], ["S", 0.9938, 0.596, 0.1304], ["Mo", 0.1587, 0.0941, 0.0632], ["S", 0.8259, 0.7616, 0.996], ["S", 0.8275, 0.7631, 0.1304], ["Mo", 0.3267, 0.4287, 0.0645], ["S", 0.9931, 0.0954, 0.9956], ["S", 0.9921, 0.0966, 0.1296], ["Mo", 0.4935, 0.7617, 0.0638], ["S", 0.1622, 0.4303, 0.9965], ["S", 0.1591, 0.4307, 0.1298], ["Mo", 0.4943, 0.2616, 0.0637], ["S", 0.1601, 0.9288, 0.9957], ["S", 0.1599, 0.9272, 0.1297], ["Mo", 0.66, 0.5956, 0.0637], ["S", 0.327, 0.2622, 0.9971], ["S", 0.3256, 0.2578, 0.1307], ["Mo", 0.8264, 0.9289, 0.063], ["S", 0.4927, 0.5944, 0.9969], ["S", 0.4936, 0.5957, 0.1313], ["Mo", 0.6602, 0.0952, 0.0631], ["S", 0.328, 0.763, 0.996], ["S", 0.3265, 0.7628, 0.1304], ["Mo", 0.8276, 0.4294, 0.0632], ["S", 0.4945, 0.0965, 0.9958], ["S", 0.4941, 0.0948, 0.1307], ["Mo", 0.9932, 0.7618, 0.0628], ["S", 0.6601, 0.4291, 0.9965], ["S", 0.6621, 0.4296, 0.1304], ["Mo", 0.994, 0.2631, 0.0628], ["S", 0.6593, 0.9276, 0.9963], ["S", 0.6603, 0.9289, 0.1305], ["Hf", 0.6445, 0.5214, 0.5078], ["Hf", 0.066, 0.623, 0.4687], ["Hf", 0.2987, 0.224, 0.2583], ["O", 0.1772, 0.0994, 0.4201], ["O", 0.4876, 0.0101, 0.7488], ["O", 0.6942, 0.5924, 0.3286], ["O", 0.7098, 0.5276, 0.5921], ["O", 0.5869, 0.3093, 0.8505], ["O", 0.1383, 0.2205, 0.7426], ["P", 0.4985, 0.0525, 0.6843], ["O", 0.7003, 0.1076, 0.8841], ["O", 0.792, 0.9218, 0.558], ["O", 0.1806, 0.7353, 0.617], ["O", 0.6656, 0.3964, 0.7217], ["O", 0.4698, 0.8814, 0.4612], ["Hf", 0.3691, 0.8056, 0.5726], ["Hf", 0.6684, 0.9724, 0.4922], ["O", 0.6961, 0.8467, 0.6664], ["O", 0.9075, 0.293, 0.6293], ["O", 0.3605, 0.1132, 0.5185], ["O", 0.4019, 0.6933, 0.6314], ["O", 0.6843, 0.8138, 0.4582], ["O", 0.6266, 0.8478, 0.7721], ["O", 0.641, 0.3221, 0.3682], ["O", 0.1845, 0.4669, 0.6266], ["Hf", 0.3745, 0.513, 0.5894], ["Hf", 0.5612, 0.3803, 0.6439], ["Hf", 0.9774, 0.7151, 0.7586], ["O", 0.1533, 0.3146, 0.4181], ["O", 0.8832, 0.2755, 0.3506], ["O", 0.2099, 0.3252, 0.236], ["O", 0.4163, 0.6209, 0.378], ["O", 0.797, 0.2294, 0.7718], ["Hf", 0.4107, 0.8024, 0.3822], ["Hf", 0.8388, 0.3789, 0.5606], ["O", 0.4049, 0.9333, 0.6465], ["O", 0.2355, 0.3502, 0.521], ["O", 0.9959, 0.3557, 0.2515], ["Hf", 0.835, 0.9089, 0.737], ["O", 0.5765, 0.9537, 0.5689], ["Hf", 0.6607, 0.4714, 0.7983], ["Hf", 0.7752, 0.0538, 0.6165], ["O", 0.4516, 0.3601, 0.5679], ["P", 0.163, 0.2016, 0.3803], ["P", 0.2566, 0.9116, 0.3205], ["O", 0.4999, 0.3438, 0.2491], ["O", 0.3259, 0.6177, 0.5249], ["O", 0.0941, 0.8068, 0.8297], ["O", 0.8512, 0.8536, 0.3735], ["O", 0.7117, 0.3689, 0.4935], ["O", 0.0849, 0.9717, 0.5202], ["O", 0.9115, 0.0615, 0.4539], ["Hf", 0.7807, 0.3211, 0.4171], ["O", 0.8618, 0.5468, 0.8066], ["O", 0.8599, 0.0432, 0.8035], ["O", 0.227, 0.6387, 0.4232], ["O", 0.4521, 0.9205, 0.8502], ["O", 0.494, 0.5082, 0.4489], ["O", 0.0401, 0.3893, 0.7249], ["Hf", 0.8307, 0.3568, 0.7013], ["Hf", 0.284, 0.9043, 0.8021], ["Hf", 0.2392, 0.9753, 0.4642], ["O", 0.312, 0.0443, 0.2852], ["O", 0.9235, 0.5332, 0.4021], ["Hf", 0.0524, 0.8048, 0.5869], ["O", 0.3244, 0.6217, 0.7416], ["Hf", 0.515, 0.6594, 0.7322], ["O", 0.8183, 0.096, 0.2803], ["Hf", 0.0854, 0.278, 0.6619], ["O", 0.9701, 0.5641, 0.6956], ["Hf", 0.0165, 0.2338, 0.5031], ["O", 0.2987, 0.0809, 0.7804], ["O", 0.7817, 0.7088, 0.7539], ["O", 0.0949, 0.8331, 0.32], ["O", 0.5334, 0.5529, 0.6597], ["Hf", 0.3107, 0.5092, 0.4518], ["O", 0.7163, 0.1094, 0.4228], ["O", 0.5133, 0.5267, 0.7868], ["O", 0.9768, 0.5815, 0.5485], ["O", 0.0838, 0.0334, 0.2435], ["O", 0.7052, 0.3224, 0.6248], ["O", 0.5678, 0.6355, 0.5495], ["Hf", 0.6233, 0.6801, 0.3882], ["O", 0.906, 0.0889, 0.685], ["Hf", 0.7308, 0.7314, 0.6067], ["O", 0.1798, 0.0053, 0.6259], ["O", 0.3172, 0.8172, 0.3046], ["O", 0.275, 0.2737, 0.6474], ["O", 0.7421, 0.2769, 0.265], ["O", 0.3143, 0.9473, 0.3846], ["O", 0.7629, 0.6379, 0.4362], ["Hf", 0.1893, 0.6208, 0.6852], ["Hf", 0.2122, 0.0956, 0.7111], ["Hf", 0.9963, 0.248, 0.7902], ["O", 0.0403, 0.1686, 0.5812], ["O", 0.2936, 0.2734, 0.3422], ["Hf", 0.2447, 0.1678, 0.5683], ["O", 0.8523, 0.7286, 0.5346], ["O", 0.0308, 0.1277, 0.3446], ["O", 0.1943, 0.7851, 0.7333], ["O", 0.4517, 0.165, 0.6773], ["Hf", 0.8937, 0.8615, 0.4699], ["O", 0.8859, 0.5687, 0.2856], ["O", 0.6558, 0.1059, 0.6728], ["O", 0.0348, 0.7911, 0.4355], ["Hf", 0.6717, 0.4075, 0.2922], ["Hf", 0.8145, 0.0347, 0.365], ["Hf", 0.6567, 0.0316, 0.8048], ["O", 0.0312, 0.9318, 0.7367], ["O", 0.0503, 0.3269, 0.8655], ["O", 0.8108, 0.1728, 0.5356], ["P", 0.866, 0.256, 0.2828], ["O", 0.9142, 0.7751, 0.6446], ["O", 0.6142, 0.8654, 0.3555], ["Hf", 0.904, 0.6894, 0.3612], ["O", 0.2125, 0.8092, 0.513], ["O", 0.986, 0.397, 0.4821], ["H", 0.06, 0.9531, 0.2684], ["H", 0.0095, 0.056, 0.2467], ["H", 0.1298, 0.3423, 0.2416], ["H", 0.9576, 0.5485, 0.2724], ["H", 0.6341, 0.268, 0.8706], ["H", 0.4647, 0.9247, 0.8914], ["H", 0.7967, 0.1629, 0.8962], ["H", 0.117, 0.404, 0.8885]]}, "definitions": "The barrier for holes is the channel's valence edge less the insulator's, and that for electrons is the insulator's conduction edge less the channel's. By our own rule, the glass's valence edge passes over one filled level for every 20 anions, which in oxides usually puts it 0.2 to 0.7 eV under the highest, and with nitrogen can put it further. Its conduction edge passes over up to as many empty levels that are spread over fewer than ten atoms.", "run_times": ["r²SCAN and HSE06 on the channel in our DFT code, 2 runs (3 to 12 atoms): 8 to 30 s each on 16 vCPUs (AMD EPYC, Intel Xeon).", "melt, quench and vibrations of the glass with PET-MAD, 6 runs (110 atoms): 2,249 to 2,726 s each on 4 vCPUs (AMD EPYC).", "r²SCAN relaxation of the glass in our DFT code, 6 runs (110 atoms): 255 to 842 s each on 16 vCPUs (AMD EPYC).", "levels of the glass in our DFT code, once with HSE06 and twice with dielectric-dependent PBE0, 6 runs (110 atoms): 584 to 987 s each on 16 vCPUs (AMD EPYC, Intel Xeon).", "melt and quench of the film with PET-MAD, 16 runs (125 atoms): 1,835 to 2,173 s each on 4 vCPUs (AMD EPYC).", "relaxation of the sheet on the film with PET-MAD and D3, 16 runs (161 atoms): 470 to 1,150 s each on 4 vCPUs (AMD EPYC).", "r²SCAN+rVV10 relaxation of the stack in our DFT code, 16 runs (161 atoms): 101 to 200 s each on 16 vCPUs (AMD EPYC, Intel Xeon)."]}